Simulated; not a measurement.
{"material": "amorphous SiO₂/largely crystalline HfO₂ with an oxide layer of 50% Al and 50% Dy, at 3.6×10¹⁴ cations/cm²", "family": "thinner and thicker dipole layers between amorphous silica and largely crystalline hafnia", "design": {"dopant": "Al", "codopant": "Dy", "share": 50, "cations": 4}, "added_cations_1e14_per_cm2": {"Al": 1.81, "Dy": 1.81}, "method": "Learned potentials made this structure. NEP89 quenched the two films, and PET-MAD relaxed them, and then, with every mass set to 25 u, melted the middle of the stack at 5000 K, held it at 3200 K for 4.5 ps, cooled it to 1400 K in 9 ps and then to 100 K, and relaxed it. r²SCAN in our DFT code at 500 eV (PAW, Γ point, dipole correction) then relaxed it for up to 12 steps, towards 0.12 eV/Å. Atoms tagged 0 stayed where the potentials put them, and those tagged 2 moved as one body. The undoped stacks' and crystalline oxides' values were calculated beforehand in our DFT code, with the same PAW files. A threshold shift is the vacuum step of a blank, which is the same stack with a layer of HfO₂, less this stack's. The learned potential is poor for open 4f shells, so it melted Y in place of Dy, and only the DFT relaxation tells the two apart. There Dy is trivalent, with its 4f electrons held in the core, so their levels are left out of the gap. The blank's layer has as many cations as this one. What HSE06 adds to the blank is taken from a blank with eight. No cell was tested for whether bonds still join the silica to the hafnia.", "check_against_measurements": "At this dose the method failed its check. With La, Al and Y, mean shifts from the blank were 0.165 V off, where predicting no shift gives 0.166, though the three came out in the measured order. From the stack with no layer, which wasn't the check's zero, they were 0.05 V off. The measured values were interpolated or scaled from other doses, and the other elements and quantities are unchecked at this one. Measured with Al alone, in other stacks: +40 mV for each 10¹⁴/cm² (Suarez-Segovia et al., IEEE Electron Device Letters), and +0.12 V for 0.56 nm of its oxide (Zheng et al., IEEE Transactions on Electron Devices, 2022). Measured with Dy alone, in other stacks: about −0.25 V from a 1 nm cap, of which an unknown share reached the interface (Van Elshocht et al., Journal of Vacuum Science and Technology B 27, 209, 2009).", "limits": "There is no silicon channel, gate metal or fixed charge, and the layer was put at the interface by hand. The potentials have no explicit long-range electrostatics. PET-MAD's energies favour large dipoles more than r²SCAN's do, so it probably exaggerates differences between layers. The slab's free faces can set its gap. The melt's height is fixed by an assumed volume for each oxide, which the added thickness mostly repeats.", "note": "This is one small glass. Its step scatters from glass to glass by 0.6 to 1.2 V, depending on the layer, so only the mean of many is a prediction. A state's shares are as our DFT code divides it among the atoms, and another division would give other shares.", "caution": "Some of these results are doubtful; see the notes after them.", "zero_of_the_shifts": "The blank only adds HfO₂ to HfO₂, which should shift nothing, yet its vacuum step lies 0.21 ± 0.05 V from that of the stack with no layer, for an unknown cause. So the zero of these shifts is unsure by about that much, and those from the blank were mostly more negative than the measured ones. This layer's mean shift is negative from the blank and positive from the stack with no layer, so the calculation doesn't show which way it moves a threshold.", "threshold_shift_of_all_cells_V": {"mean": -0.112, "standard_error": 0.088, "cells": 124, "mean_from_the_stack_with_no_layer": 0.103}, "r2SCAN": {"vacuum_step_hafnia_less_silica_eV": -1.31, "slab_gap_eV": 4.532, "highest_filled_state_shares": {"O": 0.95, "Si": 0.0, "Hf": 0.04, "Dy": 0.0, "Al": 0.0}, "lowest_empty_state_shares": {"O": 0.4, "Si": 0.0, "Hf": 0.6, "Dy": 0.0, "Al": 0.0}, "threshold_shift_V": 0.549, "largest_force_left_eV_per_angstrom": 0.076, "dopants": {"Al": {"effective_coordination_number": 4.31, "oxygen_bond_angstrom": 1.817, "share_of_its_oxygens_on_Si": 0.0, "share_of_its_oxygens_on_Hf": 0.71}, "Dy": {"effective_coordination_number": 4.58, "oxygen_bond_angstrom": 2.25, "share_of_its_oxygens_on_Si": 0.22, "share_of_its_oxygens_on_Hf": 0.56}}, "Si_O_Si_bridges": 41, "oxygens_on_one_Si": 14, "O_O_bonds": 0}, "structure_from_the_learned_potentials": {"cell_angstrom": [10.5, 10.5, 28.0], "elements": "O Si O O O Si Si Si Si O O Si O O Si O O Si O O O Si O O O O O Si Si Si O O O O O Si O Si O Si O O O Si Si O O O Si Si O O Si O Si O O O O O O Si O O Si O O O O O O Si Hf O O Hf O Hf O Hf O O Hf O Hf O O O O O Hf Hf Hf O O Hf O O O Hf O Hf O Hf O O O O Hf Hf Hf Hf O Hf O O O Hf O O O O O Hf O Hf O O O O Hf O O O O Hf O O O O O Hf O O O O O O O Dy Al O Dy Al", "tags": "0001011010000111101011011110001101000101110000011001111010000110010101112222112111222211111122212211222211112211122221122121221111122111212222111111111111", "positions_angstrom": [[9.705, 2.914, 5.409], [5.353, 4.503, 6.82], [2.316, 9.972, 5.934], [6.282, 3.832, 10.726], [0.91, 6.389, 7.749], [9.861, 5.488, 13.64], [5.156, 10.477, 11.782], [0.956, 6.766, 6.15], [1.455, 7.099, 11.837], [6.154, 0.969, 8.015], [7.594, 1.298, 5.847], [10.492, 2.656, 8.559], [0.578, 3.699, 7.464], [7.838, 8.443, 10.547], [5.001, 2.74, 10.976], [1.4, 7.238, 10.203], [1.908, 10.157, 10.495], [9.18, 1.547, 6.186], [5.254, 10.094, 10.206], [6.654, 5.392, 6.44], [1.435, 3.66, 12.151], [2.132, 10.098, 12.105], [1.204, 1.643, 8.937], [10.019, 1.812, 15.117], [8.021, 7.844, 13.19], [5.388, 1.587, 12.034], [8.892, 4.524, 12.816], [7.882, 5.614, 7.446], [3.874, 9.891, 6.47], [2.011, 6.292, 8.935], [0.186, 6.568, 12.737], [6.204, 6.425, 9.919], [5.508, 2.968, 6.303], [2.63, 6.008, 12.096], [10.183, 0.298, 5.836], [0.75, 9.684, 6.399], [4.953, 0.424, 5.768], [7.765, 7.023, 9.8], [9.308, 1.839, 7.784], [2.506, 4.54, 11.355], [9.898, 0.21, 10.072], [3.917, 3.774, 11.515], [0.666, 5.363, 5.327], [6.073, 1.426, 6.45], [3.725, 6.947, 6.632], [9.153, 5.271, 6.601], [5.13, 4.514, 8.441], [2.26, 4.886, 9.751], [8.967, 0.928, 11.183], [10.303, 4.247, 6.142], [4.221, 5.457, 6.175], [10.068, 3.514, 9.818], [0.846, 0.123, 9.364], [8.686, 10.245, 12.242], [6.252, 4.888, 9.481], [3.804, 10.355, 8.034], [9.649, 2.129, 12.086], [2.442, 7.147, 5.696], [4.506, 8.368, 6.395], [0.769, 9.697, 8.032], [0.193, 8.203, 5.933], [7.716, 8.959, 12.101], [6.262, 9.57, 12.441], [7.91, 7.113, 8.096], [4.909, 0.551, 8.984], [1.638, 8.572, 12.575], [7.689, 4.542, 8.667], [4.463, 1.991, 9.647], [3.37, 6.848, 8.229], [3.715, 10.111, 12.369], [8.632, 5.89, 10.537], [9.457, 0.732, 16.198], [1.008, 6.494, 22.234], [0.999, 2.492, 20.666], [1.007, 5.018, 20.85], [4.506, 1.24, 22.247], [9.708, 3.547, 19.047], [0.469, 2.452, 13.468], [2.757, 5.344, 22.667], [1.139, 7.889, 18.47], [4.588, 3.978, 17.021], [7.837, 0.881, 16.634], [6.255, 3.904, 21.14], [6.257, 0.092, 22.673], [1.004, 1.237, 22.246], [8.003, 10.271, 20.852], [6.31, 1.221, 18.683], [2.787, 3.57, 19.035], [2.825, 8.969, 19.143], [9.714, 8.556, 18.935], [6.465, 4.907, 17.235], [4.44, 2.428, 18.36], [8.006, 6.493, 22.237], [4.502, 7.741, 20.659], [1.006, 10.272, 20.845], [7.229, 7.494, 15.003], [2.754, 2.534, 22.621], [8.001, 2.494, 20.661], [2.496, 1.263, 17.947], [8.573, 3.818, 10.978], [6.258, 7.784, 22.614], [8.005, 1.242, 22.245], [4.506, 10.269, 20.858], [2.756, 3.902, 21.145], [6.387, 5.806, 15.493], [0.966, 3.879, 17.008], [4.412, 8.95, 17.015], [1.485, 9.269, 17.139], [6.255, 9.155, 21.142], [9.755, 9.158, 21.131], [6.202, 10.296, 17.293], [4.409, 7.716, 18.636], [8.106, 3.655, 16.846], [4.506, 6.488, 22.242], [2.749, 7.786, 22.612], [9.748, 2.538, 22.623], [8.001, 7.743, 20.652], [1.03, 2.549, 18.51], [2.858, 6.523, 18.327], [9.757, 5.349, 22.664], [4.505, 5.017, 20.851], [0.285, 4.453, 14.556], [9.756, 7.789, 22.602], [7.904, 7.708, 18.51], [4.502, 2.49, 20.662], [2.754, 9.155, 21.137], [2.838, 9.785, 15.151], [2.872, 7.049, 15.342], [7.433, 8.587, 16.741], [9.96, 1.307, 17.72], [9.803, 4.971, 16.54], [9.757, 0.094, 22.662], [6.256, 5.342, 22.665], [8.42, 6.02, 17.648], [6.008, 6.5, 18.384], [8.073, 2.358, 18.42], [2.751, 0.092, 22.666], [0.566, 6.583, 16.947], [8.005, 5.021, 20.849], [1.008, 7.743, 20.648], [6.252, 2.535, 22.616], [9.754, 3.906, 21.146], [6.366, 3.666, 18.949], [6.245, 9.027, 18.996], [1.389, 0.732, 12.966], [9.172, 6.246, 14.936], [7.83, 1.865, 10.564], [5.553, 8.374, 14.665], [4.596, 0.932, 16.845], [0.962, 8.506, 15.158], [2.985, 10.358, 16.893], [9.789, 9.77, 15.648], [2.667, 5.28, 16.612], [3.968, 8.42, 15.277]]}, "structure_after_r2SCAN": {"cell_angstrom": [10.5, 10.5, 28.0], "elements": "O Si O O O Si Si Si Si O O Si O O Si O O Si O O O Si O O O O O Si Si Si O O O O O Si O Si O Si O O O Si Si O O O Si Si O O Si O Si O O O O O O Si O O Si O O O O O O Si Hf O O Hf O Hf O Hf O O Hf O Hf O O O O O Hf Hf Hf O O Hf O O O Hf O Hf O Hf O O O O Hf Hf Hf Hf O Hf O O O Hf O O O O O Hf O Hf O O O O Hf O O O O Hf O O O O O Hf O O O O O O O Dy Al O Dy Al", "tags": "0001011010000111101011011110001101000101110000011001111010000110010101112222112111222211111122212211222211112211122221122121221111122111212222111111111111", "positions_angstrom": [[9.705, 2.914, 5.409], [5.353, 4.503, 6.82], [2.316, 9.972, 5.934], [6.321, 3.786, 10.716], [0.91, 6.389, 7.749], [10.094, 5.36, 13.643], [5.273, 10.419, 11.762], [0.956, 6.766, 6.15], [1.565, 7.069, 11.807], [6.154, 0.969, 8.015], [7.594, 1.298, 5.847], [10.492, 2.656, 8.559], [0.578, 3.699, 7.464], [7.882, 8.416, 10.539], [5.049, 2.697, 10.987], [1.404, 7.224, 10.193], [1.974, 10.132, 10.457], [9.18, 1.547, 6.186], [5.352, 10.088, 10.174], [6.654, 5.392, 6.44], [1.506, 3.662, 12.092], [2.262, 10.037, 12.054], [1.204, 1.643, 8.937], [10.223, 1.647, 15.035], [8.217, 7.742, 13.126], [5.437, 1.538, 12.037], [9.07, 4.451, 12.83], [7.882, 5.614, 7.446], [3.874, 9.891, 6.47], [2.011, 6.292, 8.935], [0.385, 6.491, 12.787], [6.213, 6.4, 9.934], [5.508, 2.968, 6.303], [2.776, 6.01, 12.0], [10.183, 0.298, 5.836], [0.75, 9.684, 6.399], [4.953, 0.424, 5.768], [7.774, 6.995, 9.804], [9.308, 1.839, 7.784], [2.585, 4.528, 11.299], [9.936, 0.164, 10.068], [3.986, 3.76, 11.507], [0.666, 5.363, 5.327], [6.073, 1.426, 6.45], [3.725, 6.947, 6.632], [9.153, 5.271, 6.601], [5.13, 4.514, 8.441], [2.29, 4.871, 9.709], [9.023, 0.875, 11.191], [10.303, 4.247, 6.142], [4.221, 5.457, 6.175], [10.072, 3.519, 9.814], [0.88, 0.114, 9.36], [8.782, 10.19, 12.254], [6.262, 4.864, 9.486], [3.804, 10.355, 8.034], [9.754, 2.067, 12.052], [2.442, 7.147, 5.696], [4.506, 8.368, 6.395], [0.769, 9.697, 8.032], [0.193, 8.203, 5.933], [7.826, 8.895, 12.104], [6.376, 9.524, 12.45], [7.91, 7.113, 8.096], [4.909, 0.551, 8.984], [1.74, 8.531, 12.546], [7.689, 4.542, 8.667], [4.454, 1.966, 9.672], [3.37, 6.848, 8.229], [3.838, 9.982, 12.303], [8.616, 5.846, 10.562], [9.777, 0.484, 16.082], [1.371, 6.111, 22.147], [1.363, 2.109, 20.579], [1.371, 4.634, 20.764], [4.869, 0.857, 22.16], [10.063, 3.208, 18.953], [0.61, 2.366, 13.392], [3.121, 4.961, 22.58], [1.501, 7.542, 18.393], [4.939, 3.639, 16.935], [8.169, 0.566, 16.559], [6.619, 3.521, 21.053], [6.621, -0.291, 22.586], [1.368, 0.854, 22.159], [8.367, 9.888, 20.765], [6.655, 0.869, 18.603], [3.144, 3.221, 18.941], [3.188, 8.625, 19.055], [10.073, 8.204, 18.856], [6.807, 4.578, 17.141], [4.794, 2.089, 18.266], [8.37, 6.11, 22.15], [4.866, 7.358, 20.572], [1.369, 9.889, 20.758], [7.506, 7.212, 14.926], [3.118, 2.151, 22.534], [8.364, 2.111, 20.574], [2.827, 0.914, 17.86], [8.606, 3.781, 11.006], [6.622, 7.4, 22.527], [8.369, 0.859, 22.158], [4.87, 9.886, 20.771], [3.119, 3.519, 21.058], [6.709, 5.493, 15.415], [1.321, 3.545, 16.904], [4.735, 8.621, 16.922], [1.82, 8.916, 17.065], [6.619, 8.772, 21.055], [10.118, 8.775, 21.044], [6.54, 9.969, 17.203], [4.771, 7.385, 18.55], [8.444, 3.335, 16.764], [4.87, 6.105, 22.155], [3.113, 7.403, 22.525], [10.112, 2.155, 22.536], [8.365, 7.36, 20.565], [1.386, 2.215, 18.419], [3.233, 6.183, 18.238], [10.12, 4.966, 22.578], [4.869, 4.634, 20.764], [0.53, 4.292, 14.51], [10.12, 7.406, 22.515], [8.259, 7.377, 18.425], [4.866, 2.107, 20.574], [3.118, 8.772, 21.05], [3.133, 9.465, 15.071], [3.197, 6.72, 15.269], [7.782, 8.272, 16.653], [10.315, 1.008, 17.597], [10.146, 4.654, 16.5], [10.121, -0.289, 22.575], [6.62, 4.959, 22.578], [8.77, 5.675, 17.624], [6.357, 6.164, 18.291], [8.414, 2.026, 18.328], [3.115, -0.291, 22.578], [0.922, 6.237, 16.897], [8.369, 4.638, 20.762], [1.372, 7.36, 20.561], [6.616, 2.152, 22.529], [10.118, 3.523, 21.059], [6.717, 3.313, 18.853], [6.594, 8.684, 18.906], [1.596, 0.714, 12.91], [9.458, 6.09, 14.964], [7.873, 1.82, 10.603], [5.839, 8.085, 14.573], [4.93, 0.602, 16.763], [1.263, 8.172, 15.097], [3.316, 10.016, 16.814], [10.174, 9.555, 15.503], [3.02, 4.941, 16.537], [4.263, 8.105, 15.187]]}, "notes_on_the_results": {"known_limit": "Where our DFT code holds a lanthanide's 4f shell in the core, it uses pslibrary's PAW files with an added f projector. That projector was set by agreement with VASP, so a repeat in VASP isn't wholly independent. "}, "run_times": ["melt and quench of 2 cells with the learned potential PET-MAD, 64 runs (154 atoms): 1,965 to 4,939 s each on 4 vCPUs (AMD EPYC, Intel Xeon).", "r²SCAN relaxation in our DFT code, 126 runs (154 atoms): 100 to 594 s each on 16 vCPUs (AMD EPYC, Intel Xeon).", "HSE06 single point in our DFT code, 4 runs (154 atoms): 413 to 609 s each on 16 vCPUs (AMD EPYC)."]}